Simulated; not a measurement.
{"formula": "Ti3NbZn4", "space_group": "Pmmm", "property": "magnetic moments under pressure", "method": {"name": "r²SCAN, from cells of slightly less and more volume with the shape and atoms relaxed, at 0 K", "program": "dft", "known_error": "In our tests of r²SCAN on three strongly magnetic metals, the net moment's fall with pressure was within 12% of the measured one in two of them, but three times too small in YFe₂, and in 29 crystals whose d ln m/d ln V was 1 or more, another meta-GGA found no magnetic order in half, and typically differed by a factor of two in the rest."}, "caution": "Some of these results are doubtful; see the notes after them.", "values": {"log_moment_slope_with_log_volume": 6.15, "hydrostatic_bulk_modulus_GPa": 131}, "structure": {"cell": {"a": 2.998, "b": 4.54, "c": 9.066}, "sites": [["Ti", "1a", 0, 0, 0], ["Ti", "2r", 0, 0.5, 0.252], ["Nb", "1c", 0, 0, 0.5], ["Zn", "1f", 0.5, 0.5, 0], ["Zn", "1h", 0.5, 0.5, 0.5], ["Zn", "2s", 0.5, 0, 0.2436]], "relaxed_in": "r²SCAN", "starting_structure": "a calculated one from the Alexandria database"}, "ground_state": {"method": "r²SCAN", "program": "dft", "energy_above_hull_meV_per_atom": 82, "magnetic_order": "antiferromagnetic"}, "notes_on_the_results": {"notes": ["With 2% less and more volume (steps of 0.02 in ln V), and the shape and atoms relaxed, in the same magnetic order, the pressure changes by +2.73 and −2.50 GPa, which is a bulk modulus of 131 GPa. Each 1% of volume changes a by 0.27%, b by 0.36% and c by 0.37%.", "The integral of the spin density's size, which is 0.09 μB per atom, changes by −12.40% when squeezed and by +12.19% when stretched, so d ln m/d ln V is 6.15.", "Its elastic constants didn't settle whether the structure is mechanically stable, and these results are for it with its symmetry kept.", "The remaining notes are on the crystal's structure and ground state.", "Started from a learned potential's guess instead, DFT relaxes the crystal into another form, with space group Pmmm and 15.43 Å³ per atom, which is 64 meV per atom lower, and which the energy above the hull doesn't count.", "DFT often gives a metal weak moments that the real one lacks, so this one's may not be real."]}, "run_times": {"this_property": ["r²SCAN relaxation in a fixed cell, 8 runs (16 atoms, 352 k-points, spin-polarised): from 27 s (1 step) to 2.1 min (3 steps) on 16 vCPUs, summing to 9.4 min."]}}